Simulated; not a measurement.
{"formula": "GaN", "space_group": "P6_3mc", "property": "the optical frequencies, with the atoms that move in each", "method": {"name": "lattice dynamics at Γ, starting from the crystal as relaxed in B3LYP", "program": "our DFT code", "run_in": "B3LYP", "as_run": ["Our DFT code calculated the vibrations at Γ by perturbation theory in B3LYP, for the relaxed crystal."], "in_general": "The harmonic frequencies at the zone centre of the primitive cell are calculated in the ground state's own method and magnetic order, for a metal or an insulator. They leave out the longitudinal shift, anharmonicity and the rest of the zone, so they can't show that a crystal is stable. Against 15 or more crystals' measurements, r²SCAN's and HSE06's highest frequency was typically 2 or 3% off, more if soft. Our DFT code gives the force constants, or VASP the forces on displaced atoms, from which our own scripts take them. The scripts impose the crystal's symmetry and the acoustic sum rule, and find the modes."}, "notes": ["Our DFT code calculated the vibrations at Γ by perturbation theory in B3LYP, for the relaxed crystal."], "structure": {"cell": {"a": 3.211, "c": 5.23}, "sites": [["Ga", "2b", "1/3", "2/3", 0], ["N", "2b", "1/3", "2/3", 0.377]], "relaxed_in": "B3LYP", "starting_structure": "a calculated one from the Materials Project"}, "values": {"lowest_optical_vibration_at_Γ_in_cm⁻¹": 147, "highest_vibration_at_Γ_without_the_longitudinal_shift_in_cm⁻¹": 688}, "notes_on_the_results": {"notes": ["Optical vibrations at Γ in cm⁻¹, each with the element that has the largest share of its kinetic energy: 147 (×2, 89% Ga), 332 (100% Ga), 514 (83% N), 539 (×2, 83% N), 548 (×2, 89% N), 688 (100% N). In a polar crystal these are the transverse frequencies.", "Each element's frequency in cm⁻¹, if one of its atoms moved in every primitive cell, all in step, with the other atoms held, as a root mean square over sites and directions: Ga 243 and N 535. That leaves out the forces between an atom and its own copies, the nearest 3.2 Å away, so an atom that moved alone could be far faster. The root mean square of all the frequencies at Γ, with the three acoustic ones as zero, is 416 cm⁻¹."]}, "run_times": {"this_calculation": ["Our DFT code, B3LYP DFPT Γ-point phonons with their ground state (4 atoms, 405 k-points): 3.4 min on 16 vCPUs (Intel Xeon)."]}}